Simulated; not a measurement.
{"formula": "Fe3Ga", "space_group": "Pm-3m", "property": "dilute substitutional solute", "of": {"solute": "Mn"}, "method": {"name": "r²SCAN supercell, relaxed in a fixed cell and corrected for its strain", "program": "dft", "known_error": "In pure non-magnetic metals, plain r²SCAN missed 22 measured heats of solution by 0.13 eV on average and up to 0.5, 32 changes of volume by 0.6 Å³ and up to 3.8, with transition metals' the worst, and 18 bindings with a vacancy by 0.07 eV and up to 0.2, and all three heats at saturation were 0.3 to 0.7 eV too high; no compound was checked; no magnet was checked in this functional."}, "notes": ["One atom of Mn took the place of one of Fe or Ga in a ferromagnetic supercell of 64 atoms that repeats every 10.3 Å, and the atoms were relaxed in the fixed cell. Each of two unlike sites was calculated.", "The remaining notes are on the crystal's structure and ground state.", "r²SCAN can give a metal moments that are too large, or that the real one lacks, and can choose the wrong order."], "structure": {"cell": {"a": 3.642}, "sites": [["Fe", "3c", 0, 0.5, 0.5], ["Ga", "1a", 0, 0, 0]], "relaxed_in": "r²SCAN", "starting_structure": "a measured one from the Crystallography Open Database"}, "values": {"replaces": "Fe", "heat_of_solution_from_its_element_eV": -0.01, "chemical_potential_of_the_replaced_atom_for_that_heat_from_its_element_eV": -0.14, "heat_of_solution_at_saturation_eV": 0.19, "change_of_volume_Å3_per_solute_atom": 1.7, "solute_moment_μB": 3.0}, "ground_state": {"method": "r²SCAN", "program": "dft", "energy_above_hull_meV_per_atom": 0, "magnetic_order": "ferromagnetic"}, "notes_on_the_results": {"notes": ["Its heat of solution on Fe is −0.01 eV, counted from antiferromagnetic δ-Mn (space group Im-3m, lower in r²SCAN than its usual form). That is for the growth of the host that favours the solute most, with a chemical potential, counted from the element at 0 K, of −0.14 eV for Fe, in equilibrium with solid Fe₃Ga₄ from the Materials Project. The heat would be 0.63 eV on Ga, in the growth that favours each. So those differences needn't be site preferences. The Mn prefers the site of Fe to that of Ga by 1.00 eV where the host is grown poorest in Fe, and the site of Fe to that of Ga by 0.52 eV where it is poorest in Ga. At saturation the heat on Fe is 0.19 eV, with chemical potentials, counted from the elements at 0 K, of −0.11 eV for Mn and −0.05 eV for Fe, in equilibrium with solid Mn₃Ga from the Materials Project. The higher the heat at saturation, the less dissolves.", "With the Mn on Fe, relaxing moves the nearest atoms: 8 Fe by 0.02 Å outwards; 4 Ga by 0.01 Å inwards. The Mn stays on the site, and as nearest neighbours has 4 Ga at 2.57 Å and 8 Fe at 2.60 Å. By the cell's stress and the host's bulk modulus, each atom of Mn would swell the crystal by 1.7 Å³, or 14% of a mean atom's volume. The Mn has a moment of 3.02 μB, along the host's. It changes the crystal's net moment by +0.50 μB.", "On Ga the Mn would change the volume by −0.8 Å³, has a moment of 3.84 μB against the host's, and has 12 Fe at 2.58 Å.", "No site between the atoms was calculated. Each cell was relaxed again after the Mn had been pushed 0.3 Å off its place, so that no symmetry could hold it. That gained no more than 0.02 eV. A lower form may still have been missed. Zero-point motion and the entropy of vibrations are left out."]}, "run_times": {"this_property": ["Choice of a supercell: 3 s on 16 vCPUs (AMD EPYC).", "r²SCAN single point, 3 runs (4 atoms, 3,456 k-points, spin-polarised): 10 to 12 s each on 4 vCPUs (AMD EPYC), summing to 34 s.", "r²SCAN single point, 6 runs (64 atoms, spin-polarised): from 24 s (3×3×3 k-mesh) to 2.8 min (6×6×6 k-mesh) on 16 vCPUs (AMD EPYC), summing to 7.1 min.", "r²SCAN relaxation in a fixed cell, 6 runs (64 atoms, 3×3×3 k-mesh, spin-polarised): from 40 s (4 steps) to 5.1 min (5 steps) on 16 vCPUs, summing to 14 min.", "Together these used 5.6 vCPU-hours.", "Its runs, timed or not, include those on the perfect crystal, but not any shared ones behind its elements' energies and its competing phases."]}}